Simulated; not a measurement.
{"formula": "IrSbSe4", "space_group": "C2/m", "property": "one free layer's structure and bands, and the energy to peel it off the crystal", "method": {"name": "r²SCAN+rVV10, with HSE06 for the gap that is marked so", "program": "dft", "known_error": "In our tests its exfoliation energies lay within the wide scatter of measurements for three crystals and 35% under the one measurement for a fourth, the gaps of 11 monolayers were on average a fifth narrower than tunnelling spectra give on a substrate (which itself narrows them), and the ionisation energies of three dichalcogenides were within 0.15 eV of the usual values on a substrate, so that with the narrow gaps their affinities came out 0.4 to 0.6 eV too large, while wide-gap BN's ionisation energy was 1.5 eV too small. Those tests were all without HSE06."}, "notes": ["Here k is in the reciprocal vectors of the layer's cell.", "The layer's other figures leave out spin–orbit coupling.", "The shortest contact between the crystal's layers is Se–Se.", "The layer was relaxed with about 14 Å of vacuum between its images, keeping its symmetry, and wasn't tested for distortions or unstable vibrations. Its cell is converged to about 0.3% by its stress, with any steps made between relaxations in fixed cells.", "The space group and the ground state are the bulk crystal's, as are the sizes of the errors in the later notes, though their warnings about the method hold for the layer too.", "The remaining notes are on the crystal's structure and ground state.", "Without spin–orbit coupling, a narrow gap in r²SCAN+rVV10 of a compound of Sb, Te, Hg or Tl can be too wide as well as too narrow."], "caution": "Some of these results are doubtful; see the notes after them.", "structure": {"free_layer": {"layer_group_in_its_standard_setting": "p2/m11", "cell": {"a": 3.748, "b": 6.486, "gamma": 90.0}, "columns": ["element", "x", "y", "height_Å"], "atoms": [["Ir", 0.0, 0.0, 0.0], ["Sb", 0.5, 0.5, 0.0], ["Se", 0.0, 0.3072, -1.495], ["Se", 0.5, 0.851, -1.35], ["Se", 0.5, 0.149, 1.35], ["Se", 0.0, 0.6928, 1.495]], "relaxed_in": "r²SCAN+rVV10"}, "bulk_crystal": {"cell": {"a": 13.192, "b": 3.764, "c": 6.516, "beta": 117.69}, "sites": [["Ir", "2a", 0, 0, 0], ["Sb", "2d", 0, 0.5, 0.5], ["Se", "4i", 0.1271, 0, 0.8128], ["Se", "4i", 0.3846, 0, 0.742]], "relaxed_in": "r²SCAN+rVV10", "starting_structure": "a calculated one from the Alexandria database"}}, "values": {"exfoliation_energy_meV_per_Å2": 19.2, "exfoliation_energy_meV_per_atom": 78, "exfoliation_energy_from_a_better_stacking_meV_per_Å2": 19.7, "layer_band_gap_eV": 0.97, "layer_gap_is_direct": false, "layer_least_direct_gap_eV": 1.16, "layer_valence_top_at": "Γ", "layer_conduction_bottom_at": "a point near k = (0.4, 0.5)", "layer_band_gap_hse06_eV": 1.32, "layer_band_gap_with_spin_orbit_eV": 1.01, "layer_ionisation_energy_eV": 5.65, "layer_electron_affinity_eV": 4.68, "layer_magnetic_order": "none", "layer_thickness_between_outermost_nuclei_Å": 2.99, "layer_strain_when_freed_percent": {"least": -0.5, "greatest": -0.4}, "layer_spacing_in_the_crystal_Å": 5.84, "shortest_contact_between_layers_Å": 3.56}, "ground_state": {"method": "r²SCAN+rVV10", "program": "dft", "energy_above_hull_meV_per_atom": 0, "magnetic_order": "none"}, "notes_on_the_results": {"notes": ["By an estimate from runs of rigid layers, the crystal would gain 0.5 meV/Å² by sliding its layers to another stacking.", "Where the edges lie is less sure than the gap, since other valleys may come close.", "In HSE06, by the DFT code, at the same positions and without spin–orbit coupling, the layer's gap is 1.32 eV, indirect by 0.16 eV. The crystal's gap in HSE06 is 0.98 eV.", "In the DFT code's r²SCAN+rVV10, the layer's gap is 1.01 eV with spin–orbit coupling and 0.97 eV without."]}, "run_times": {"this_property": ["r²SCAN+rVV10 single point, 11 runs (6 atoms): from 9 s (30 k-points) to 25 s (280 k-points) on 4 vCPUs (AMD EPYC), summing to 3.5 min.", "r²SCAN+rVV10 single point (6 atoms, 280 k-points): 9 s on 16 vCPUs (AMD EPYC).", "r²SCAN+rVV10 relaxation in a fixed cell, 4 runs (6 atoms, 40 k-points, cell with vacuum): from 5 s (5 steps) to 8 s (4 steps) on 16 vCPUs (AMD EPYC), summing to 26 s.", "r²SCAN+rVV10 single point with band energies, 2 runs (6 atoms, 45 k-points, bands at 108 k-points, cell with vacuum): 13 to 14 s each on 16 vCPUs (AMD EPYC).", "r²SCAN+rVV10 single point with band energies, 2 runs (6 atoms, 45 k-points, bands at 19 k-points, cell with vacuum): 15 to 16 s each on 4 vCPUs (AMD EPYC).", "HSE06 single point with band energies (6 atoms, 50 k-points, bands at 6 k-points): 22 s on 32 vCPUs (AMD EPYC).", "HSE06 single point with band energies (6 atoms, 108 k-points, bands at 7 k-points): 24 s on 16 vCPUs (AMD EPYC).", "HSE06 single point (6 atoms, 50 k-points): 53 s on 32 vCPUs (AMD EPYC).", "HSE06 single point (6 atoms, 108 k-points): 49 s on 16 vCPUs (Intel Xeon).", "r²SCAN+rVV10+SOC single point with band energies (6 atoms, 30 k-points, bands at 16 k-points): 16 s on 16 vCPUs (AMD EPYC).", "Together these used 97 vCPU-minutes."]}}